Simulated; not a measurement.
{"formula": "Ga3AlAs4", "space_group": "P-43m", "property": "point defect", "of": {"defect": "Al on Ga's site"}, "method": {"name": "r²SCAN supercell at one k-point, searched from several starting structures in PBEsol, corrected for its size, and set against HSE06's band edges, with the energies of the states that are stable or nearly so from a larger supercell of 96 atoms", "program": "VASP 6.6.1, with our DFT code for the band edges and the permittivity, and pydefect 0.10.1 for the correction", "known_error": "This sort of defect wasn't checked systematically, but donors' levels deeper than 0.1 eV were 0.4 eV from measured ones on average, and anion vacancies' 0.6 eV; formation energies were 0.5 eV off for Schottky and Frenkel pairs, nearly all in halides, and a like calculation of neutral oxygen vacancies was 0.8 eV off; those tests had no larger supercell."}, "notes": ["An electron that might trap itself beside it wasn't sought. Only the nearest neighbours are listed, so longer bonds may be left out.", "The remaining notes are on the crystal's structure and ground state.", "The gap in r²SCAN is typically 20 to 30% too narrow, by our tests."], "caution": "Some of these results are doubtful; see the notes after them.", "structure": {"cell": {"a": 5.671}, "sites": [["Ga", "3c", 0, 0.5, 0.5], ["Al", "1a", 0, 0, 0], ["As", "4e", 0.2498, 0.2498, 0.2498]], "relaxed_in": "r²SCAN", "starting_structure": "an ordered model of a disordered alloy, made by putting other elements into a structure from the Materials Project or the Crystallography Open Database and relaxing it with the learned potential PET-OMat"}, "values": {"host_band_gap_eV": 1.66, "stable_charges": [0], "transition_levels": [], "formation_energy_with_fermi_level_at_valence_band_top_eV": {"0": 0.02}, "formation_energy_with_fermi_level_in_mid_gap_eV": 0.02, "growth_for_these_energies": {"favours_the_defect": "most", "chemical_potentials_from_elements_at_0_K_eV": {"Al": -0.34, "Ga": 0.0}, "in_equilibrium_with": ["solid AlAs from the Materials Project"]}}, "ground_state": {"method": "r²SCAN", "program": "our DFT code", "energy_above_hull_meV_per_atom": 3, "magnetic_order": "none"}, "notes_on_the_results": {"notes": ["Charges from +2 to −2 were calculated, in a supercell of 48 atoms whose images lie 9.8 Å apart. There, at one mean-value k-point, away from Γ, VASP relaxed 14 defect structures with PBEsol, and then, with r²SCAN, the best at each charge that the defect held. A relaxation stops, often at its first step in the second functional, once it is predicted to gain under 4 meV more in the first or 8 meV in the second, and that gain is counted. One that runs out of steps may have up to 50 meV left. The size correction (after Kumagai and Oba) uses a static permittivity of 12.6.", "Aligned by the mean electrostatic potential, HSE06's valence-band top lies 0.18 eV below r²SCAN's, and its conduction-band bottom 0.20 eV above r²SCAN's, whose gap is 1.28 eV with the supercell's settings. Unless it is said below, a deep level stays put while those edges move, so its depth changes by that edge's shift.", "With r²SCAN, VASP also relaxed the states that are stable or nearly so in a larger supercell, of 96 atoms whose images lie 13.9 Å apart, and corrected them likewise. That changed their energies by 0.00 eV at 0. The results include those changes, while the structures and any other state's energy are the first cell's. Counting from the valence-band top, the first cell alone gave no level in the gap.", "The defect is neutral at every Fermi level, with no level in the gap.", "At a charge of 0, it has 4 As at 2.45 Å, where Ga had 4 As at 2.46 Å.", "These energies put the crystal 3 meV per atom above its competing phases of other formulas, which is within the functional's error, so it is taken as level with them, which narrows the chemical potentials' range or fixes them.", "With the Fermi level at the valence-band top, the formation energy is 2.34 eV at a charge of +2. By these runs that charge is never stable, and in a larger cell the defect may not keep it."]}, "run_times": {"this_property": ["Our DFT code, r²SCAN single point (8 atoms, 54 k-points): 5 s on 4 vCPUs (AMD EPYC).", "Our DFT code, HSE06 single point with band energies (8 atoms, 5×5×5 k-mesh, bands at 1 k-point): 34 s on 16 vCPUs (AMD EPYC).", "Our DFT code, r²SCAN single point with band energies (8 atoms, 5×5×5 k-mesh, bands at 4 k-points): 5 s on 4 vCPUs (AMD EPYC).", "Our DFT code, r²SCAN DFPT Γ-point phonons, permittivity and Born charges with their ground state (8 atoms, 128 k-points, 432-point k-mesh for the density and further k-points of its own for the field's response): 35 s on 16 vCPUs (AMD EPYC).", "pydefect, finite-size charge corrections, 14 runs: 2 to 3 s each on 4 vCPUs, summing to 33 s.", "Its runs, timed or not, include those on the perfect crystal, and any on an element, but not those behind its hull of competing phases."]}}